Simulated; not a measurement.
{"formula": "Ni4ZnAl5", "space_group": "P4/mmm", "property": "relaxed structure and formation energy", "method": {"name": "r²SCAN", "program": "dft", "known_error": "On alloys and other crystals with few anions or none in our tests, it missed measured formation enthalpies by 0.05 eV per atom and volumes by 1.5% on average. Its competing phases and elements may have used any of our builds. Put on one zero, their energies agreed within 0.13 meV per atom in nine of ten, but about one magnetic run in fifty ended in another state."}, "notes": ["The hull is built from a list of measured and predicted phases of these elements, in the same method. Most of those were relaxed by a learned potential and then loosely by DFT, which in a few left the potential's cell as it was.", "In our tests the cohesive energies of 22 transition metals missed by 0.4 eV per atom on average, and a compound carries its elements' errors in proportion.", "The states at the Fermi level are averaged over about 0.1 eV.", "A label such as Ni1 counts that element's sites, in the structure's order.", "The formation energy is relative to ferromagnetic fcc Ni, hcp Zn and fcc Al.", "Our list of phases has no other structure of this formula, so none was compared."], "structure": {"cell": {"a": 2.885, "c": 14.826}, "sites": [["Ni", "2g", 0, 0, 0.2094], ["Ni", "2g", 0, 0, 0.4042], ["Zn", "1a", 0, 0, 0], ["Al", "1d", 0.5, 0.5, 0.5], ["Al", "2h", 0.5, 0.5, 0.1191], ["Al", "2h", 0.5, 0.5, 0.309]], "relaxed_in": "r²SCAN", "before_relaxation": {"source": "a calculated one from the Alexandria database", "space_group": "P4/mmm", "cell": {"a": 2.976, "c": 14.319}, "sites": [["Ni", "2g", 0, 0, 0.2046], ["Ni", "2g", 0, 0, 0.4023], ["Zn", "1a", 0, 0, 0], ["Al", "1d", 0.5, 0.5, 0.5], ["Al", "2h", 0.5, 0.5, 0.1135], ["Al", "2h", 0.5, 0.5, 0.3057]]}}, "values": {"formation_energy_eV_per_atom": -0.515, "energy_above_hull_meV_per_atom": 83, "cohesive_energy_eV_per_atom": 4.32, "band_gap_eV": 0.0, "states_at_fermi_level_per_eV_per_atom": 0.3, "unenhanced_sommerfeld_coefficient_mJ_per_K2_per_mol_of_atoms": 0.7, "density_g_per_cm3": 5.85, "volume_Å3_per_atom": 12.34, "magnetic_order": "none", "dimensions_of_bonding": 3, "is_polar": false, "nearest_neighbours_Å": {"Ni–Al": 2.44, "Zn–Al": 2.7}, "neighbours": {"Ni1": "8 Al (4 at 2.44 and 4 at 2.52 Å) and 5 Ni (4 at 2.88 and 1 at 2.89 Å)", "Ni2": "8 Al (4 at 2.48 and 4 at 2.49 Å) and 6 Ni (1 at 2.84, 4 at 2.88 and 1 at 2.89 Å)", "Zn": "8 Al at 2.70 Å and 4 Zn at 2.88 Å", "Al1": "8 Ni at 2.49 Å and 6 Al (2 at 2.83 and 4 at 2.88 Å)", "Al2": "4 Ni at 2.44 Å, 4 Zn at 2.70 Å and 5 Al (1 at 2.82 and 4 at 2.88 Å)", "Al3": "8 Ni (4 at 2.48 and 4 at 2.52 Å) and 6 Al (1 at 2.82, 1 at 2.83 and 4 at 2.88 Å)"}, "shortest_distances_of_other_pairs_Å": {"Ni–Zn": 3.11}, "lowest_mixture_of_other_formulas": [{"formula": "Ni3Al4", "space_group": "Ia-3d", "share_of_atoms": 0.827, "formation_energy_eV_per_atom": -0.654, "structure_is_from": "the Materials Project"}, {"formula": "Ni2Zn11", "space_group": "I-43m", "share_of_atoms": 0.118, "formation_energy_eV_per_atom": -0.168, "structure_is_from": "the Materials Project"}, {"formula": "NiAl", "space_group": "Pm-3m", "share_of_atoms": 0.054, "formation_energy_eV_per_atom": -0.676, "structure_is_from": "the Materials Project"}], "energy_above_that_mixture_meV_per_atom": 83}, "notes_on_the_results": {"notes": ["DFT reaches this structure both by itself and after a learned potential has taken the relaxation's first steps. No distortion of lower symmetry was looked for, except any that an order of spins or orbitals brings, so the crystal may be unstable against one.", "No lower state came from starting with parallel or opposed spins."]}, "run_times": {"relaxation_and_ground_state": ["The learned potential PET-OMat, first guess at the structure, which DFT may not use (10 atoms): 11 s on 4 vCPUs (AMD EPYC).", "r²SCAN single point, 11 runs: from 12 s (10 atoms, 288 k-points, spin-polarised, light settings) to 36 s (10 atoms, 864 k-points) on 4 vCPUs (Intel Xeon), summing to 3.9 min.", "r²SCAN single point (20 atoms, 144 k-points, spin-polarised, light settings): 16 s on 16 vCPUs (Intel Xeon).", "r²SCAN relaxation, 2 runs (10 atoms): 7 s (507 k-points, 6 steps) and 19 s (864 k-points, 5 steps) on 16 vCPUs.", "r²SCAN relaxation, 2 runs (10 atoms): 21 s (128 k-points, 5 steps) and 33 s (324 k-points, 7 steps) on 4 vCPUs (Intel Xeon).", "r²SCAN single point with band energies (10 atoms, 392 k-points, bands at 175 k-points): 16 s on 16 vCPUs (Intel Xeon).", "Together these used 36 vCPU-minutes."]}}